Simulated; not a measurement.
{"formula": "CaNi2O4", "space_group": "P2/c", "property": "refractive index and optical absorption", "method": {"name": "r²SCAN+U by independent particles, moved to HSE06's gap, without excitons, local fields, phonons or spin–orbit coupling", "program": "dft", "known_error": "We have no test on magnets, and in our tests on 54 other crystals with direct gaps over 1.2 eV, it missed the refractive index measured below the gap by 3% on average."}, "notes": ["The onsets share the error of HSE06's gap. In our tests on 44 magnetic insulators of 3d metals, HSE06 missed the measured gap, mostly an edge of absorption, by 0.7 eV on average, and was usually too wide.", "Coordinates of k are in the reciprocal axes of the conventional cell.", "The remaining notes are on the crystal's structure and ground state.", "In our tests on oxides, the gap in r²SCAN with a U missed measured ones by 0.5 eV on average, and was about as often too wide as too narrow.", "r²SCAN+U can choose the wrong magnetic order, or give one to a crystal that really has none."], "caution": "Some of these results are doubtful; see the notes after them.", "values": {"refractive_index_at_long_wavelengths": 2.31, "electronic_permittivity": 5.32, "refractive_index_at_589_nm": 2.52, "refractive_index_at_589_nm_by_polarisation": {"perpendicular to the ab plane": 2.3, "along a": 2.59, "along b": 2.65}, "birefringence_at_long_wavelengths": 0.266, "birefringence_at_589_nm": 0.353, "abbe_number": null, "onset_of_direct_absorption_at_1_per_μm_eV": 2.45, "onset_above_band_gap_eV": 0.22, "onset_of_direct_absorption_at_10_per_μm_eV": 2.73, "direct_absorption_at_589_nm_per_μm": 0, "efficiency_of_an_ideal_solar_cell_0.5_μm_thick_by_direct_absorption_percent": 13.5}, "structure": {"cell": {"a": 5.842, "b": 4.942, "c": 11.935, "beta": 114.83}, "sites": [["Ca", "2e", 0, 0.1369, 0.25], ["Ca", "2f", 0.5, 0.5272, 0.25], ["Ni", "2a", 0, 0, 0], ["Ni", "2d", 0.5, 0, 0], ["Ni", "4g", 0.2418, 0.4961, 0.9916], ["O", "4g", 0.116, 0.3224, 0.0986], ["O", "4g", 0.1959, 0.1733, 0.9038], ["O", "4g", 0.3029, 0.1838, 0.586], ["O", "4g", 0.3862, 0.328, 0.3969]], "relaxed_in": "r²SCAN+U (U = 2.4 eV on Ni)", "starting_structure": "a calculated one from the Materials Project"}, "ground_state": {"method": "r²SCAN+U", "program": "dft", "energy_above_hull_meV_per_atom": 7, "magnetic_order": "ferrimagnetic", "kind_of_order_is_decided_in_this_method": false}, "notes_on_the_results": {"notes": ["Every transition is moved up by 1.48 eV, which makes the least direct gap 2.23 eV, as in HSE06. That is also its band gap.", "The transition across r²SCAN+U's least direct gap, at the zone-boundary point k = (0, 0.5, 0), is forbidden or nearly so: its Kane energy 2|p|²/m is under 0.01 eV. The first transition at that point whose mean Kane energy is 1 eV or more lies 3.00 eV higher.", "Some polarisation reaches 1 per μm at 2.41 eV, and at 2.53 eV all of them do, a spread of 0.12 eV. The first polarisation lies at 10° from a and the last at 36° from c, 68° apart.", "Up to 9 eV, the mean ε₂, smoothed, has peaks of 2.0 at 2.8 eV, 6.2 at 4.1 eV and 7.4 at 5.4 eV.", "The mean index rises by 0.3612 from 656 to 486 nm, for an Abbe number of 4.2, which doesn't count, since the crystal absorbs at or near those wavelengths.", "Sunlight (AM1.5G) offers 10.2 mA/cm² above the band gap of 2.23 eV, of which a film 500 nm thick on a mirror, with no reflection at its front, absorbs 7.6. With only the radiative loss of a perfect absorber with that gap, a film's efficiency would be 13.5%. That is as uncertain as the absorption near the edge.", "The shift exceeds the gap that it corrects, so the strength of the absorption near the edge is uncertain. Where that absorption is strong, the index is uncertain too, even at long wavelengths. In a magnet one shift for all transitions is crude, and those within an ion's own shell, which colour many such crystals, are missing.", "The remaining notes are on the crystal's structure and ground state.", "The magnetic order is undecided, since the lowest states are too close to rank with confidence."]}, "run_times": {"this_property": ["HSE06 single point with band energies (28 atoms, 24 k-points, bands at 2 k-points, spin-polarised): 1.8 min on 16 vCPUs (AMD EPYC).", "r²SCAN+U single point with independent-particle optics, 2 runs (28 atoms, 128 k-points, spin-polarised): 1.8 min (1 k-point for the optics, 95 empty bands) and 50 min (133 empty bands) on 16 vCPUs (AMD EPYC).", "Together these used 14 vCPU-hours."]}}